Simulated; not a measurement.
{"formula": "Y2NiRu", "space_group": "Fm-3m", "property": "magnetic ordering temperature, exchange couplings and magnons", "method": {"name": "r²SCAN linear response, with a classical Monte Carlo", "program": "The DFT code and UppASD 6.0.2"}, "notes": ["The spins are turned slightly, with all the electrons free to relax, and the energy is mapped on E = −Σ J e·e over pairs of unit vectors, so a positive J favours parallel spins.", "The Curie–Weiss temperature is much rougher than an ordering temperature, and can have the wrong sign where couplings compete.", "A coupling's neighbours are the number of such pairs that an atom of its first site has, on average.", "The remaining notes are on the crystal's structure and ground state.", "r²SCAN can give a metal moments that are too large, or that the real one lacks, and can choose the wrong order."], "caution": "Some of these results are doubtful; see the notes after them.", "structure": {"cell": {"a": 6.778}, "sites": [["Y", "8c", 0.25, 0.25, 0.25], ["Ni", "4a", 0, 0, 0], ["Ru", "4b", 0.5, 0.5, 0.5]], "relaxed_in": "r²SCAN", "starting_structure": "a calculated one from the Open Quantum Materials Database"}, "values": {"curie_temperature_K": 168, "mean_field_temperature_K": 207, "curie_weiss_temperature_K": 206, "model_keeps_the_order": true, "magnon_bandwidth_meV": 641, "mean_spins_with_what_they_induce_μB": {"Ni": 0.33, "Ru": 0.18}, "chief_couplings": [{"pair": "Ni–Ru", "distance_Å": 3.39, "neighbours": 6, "J_meV": 4.33}, {"pair": "Ni–Ru", "distance_Å": 5.87, "neighbours": 8, "J_meV": -0.67}, {"pair": "Ni–Ru", "distance_Å": 10.17, "neighbours": 6, "J_meV": 1.15}, {"pair": "Ni–Ru", "distance_Å": 10.17, "neighbours": 24, "J_meV": 0.01}, {"pair": "Ni–Ni", "distance_Å": 4.79, "neighbours": 12, "J_meV": -0.21}, {"pair": "Ni–Ni", "distance_Å": 6.78, "neighbours": 6, "J_meV": 7.05}, {"pair": "Ni–Ni", "distance_Å": 13.56, "neighbours": 6, "J_meV": 1.58}, {"pair": "Ru–Ru", "distance_Å": 4.79, "neighbours": 12, "J_meV": -0.35}]}, "ground_state": {"method": "r²SCAN", "program": "dft", "energy_above_hull_meV_per_atom": 13, "magnetic_order": "ferromagnetic", "kind_of_order_is_decided_in_this_method": false}, "notes_on_the_results": {"notes": ["In this calculation it is a metal. The moment on Y (0.13 μB) counts as induced, and not as a spin. Induced moments are by Hirshfeld's partitioning. The spins of Ru are given the atoms' own moments, by Hirshfeld's partitioning, since the DFT code's figure for the moment that turns with each is much smaller, or of the other sign. The magnons depend on that choice, and are rough.", "All of one atom's couplings add up to: Ni +66.9, Ru +24.0 meV. The model fades them out between 12 and 24 Å, and each sum is of the faded ones, though the chief couplings are given whole.", "In the model this order is stable against every small turn, so no spiral, canting or other order lies lower.", "Moments this small change their size as they turn, which the model leaves out, so the temperatures may be wrong by a factor of two or more.", "The magnons are from linear spin-wave theory without anisotropy, and the stiffness D of ħω = Dq² is 3760 meV Å². That is an exchange stiffness A of 7.6 pJ/m. The stiffness is for the crystal's own net moment, which is 0.77 times the sum of the model's spins. But the long waves depend too much on distant couplings for that to be given as a value. The higher magnons would be broadened by the electrons' spin flips. The model holds these small moments at a fixed size, so its magnons may be far off.", "The response is on a k-mesh of 1,331 points, with a smearing of 0.1 eV.", "A metal's distant couplings converge slowly. In our test on 142 metals of up to 16 atoms, by the force theorem, a k-mesh 1.5 times as fine, with the couplings faded out by 36 Å, changed the mean-field temperature by a median 1%. It changed those stiffnesses and magnon speeds that we would give as values by a median 3%, and one in ten by over 14%, and it reversed the order's stability against small turns in 9 of the metals.", "The remaining notes are on the crystal's structure and ground state.", "The crystal lies 13 meV per atom above another structure of this formula, one from OQMD in space group P4/mmm.", "The magnetic order is undecided, since the lowest states are too close to rank with confidence."]}, "run_times": {"this_property": ["r²SCAN single point (4 atoms, 6×6×6 k-mesh, spin-polarised, light settings): 4 s on 4 vCPUs (Intel Xeon).", "r²SCAN single point with exchange couplings (4 atoms, 11×11×11 k-mesh, spin-polarised): 4.7 min on 4 vCPUs (Intel Xeon).", "UppASD, classical Heisenberg Monte Carlo temperature scan with the model's ground state and spin waves (2 spins and 1,502 couplings per cell, supercells of some thousands of spins): 4.7 min on 4 vCPUs (AMD EPYC).", "Together these used 38 vCPU-minutes."]}}